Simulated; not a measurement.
{"formula": "CaPdZn11", "space_group": "C2/m", "property": "relaxed structure and formation energy", "method": {"name": "r²SCAN", "program": "dft", "known_error": "On alloys and other crystals with few anions or none in our tests, it missed measured formation enthalpies by 0.05 eV per atom and volumes by 1.5% on average. Its competing phases and elements may have used any of our builds. Put on one zero, their energies agreed within 0.13 meV per atom in nine of ten, but about one magnetic run in fifty ended in another state."}, "notes": ["A learned potential took the relaxation's first steps, and DFT finished it. No distortion of lower symmetry was looked for, except any that an order of spins or orbitals brings, so the crystal may be unstable against one.", "The hull is built from a list of measured and predicted phases of these elements, in the same method. Most of those were relaxed by a learned potential and then loosely by DFT, which in a few left the potential's cell as it was.", "In our tests the cohesive energies of 22 transition metals missed by 0.4 eV per atom on average, and a compound carries its elements' errors in proportion.", "The states at the Fermi level are averaged over about 0.1 eV.", "A label such as Zn1 counts that element's sites, in the structure's order.", "The formation energy is relative to fcc Ca, fcc Pd (ferromagnetic in r²SCAN, unlike the real metal; the moments lower that metal by about 10 meV per Pd atom) and hcp Zn.", "Our list of phases has no other structure of this formula, so none was compared."], "structure": {"cell": {"a": 5.12, "b": 12.63, "c": 6.686, "beta": 111.64}, "sites": [["Ca", "2a", 0, 0, 0], ["Pd", "2c", 0, 0, 0.5], ["Zn", "2d", 0, 0.5, 0.5], ["Zn", "4e", 0.25, 0.25, 0], ["Zn", "8j", 0.1079, 0.3884, 0.2197], ["Zn", "8j", 0.1666, 0.176, 0.356]], "relaxed_in": "r²SCAN", "before_relaxation": {"source": "a calculated one from the Alexandria database", "space_group": "C2/m", "cell": {"a": 5.274, "b": 12.814, "c": 6.683, "beta": 111.18}, "sites": [["Ca", "2a", 0, 0, 0], ["Pd", "2c", 0, 0, 0.5], ["Zn", "2d", 0, 0.5, 0.5], ["Zn", "4e", 0.25, 0.25, 0], ["Zn", "8j", 0.1069, 0.3896, 0.2171], ["Zn", "8j", 0.1612, 0.1759, 0.3557]]}}, "values": {"formation_energy_eV_per_atom": -0.237, "energy_above_hull_meV_per_atom": 38, "cohesive_energy_eV_per_atom": 1.96, "band_gap_eV": 0.0, "states_at_fermi_level_per_eV_per_atom": 0.32, "unenhanced_sommerfeld_coefficient_mJ_per_K2_per_mol_of_atoms": 0.76, "density_g_per_cm3": 7.15, "volume_Å3_per_atom": 15.46, "magnetic_order": "none", "dimensions_of_bonding": 3, "is_polar": false, "nearest_neighbours_Å": {"Pd–Zn": 2.56, "Zn–Zn": 2.56, "Ca–Zn": 3.14}, "neighbours": {"Ca": "18 Zn at 3.14 to 3.41 Å and 2 Pd at 3.34 Å", "Pd": "10 Zn (2 at 2.56, 4 at 2.60 and 4 at 2.68 Å) and 2 Ca at 3.34 Å [icosahedron]", "Zn1": "2 Pd at 2.56 Å, 8 Zn (4 at 2.56 and 4 at 2.75 Å) and 2 Ca at 3.38 Å [icosahedron]", "Zn2": "10 Zn at 2.56 to 2.73 Å and 2 Ca at 3.41 Å [icosahedron]", "Zn3": "9 Zn at 2.56 to 2.85 Å, 1 Pd at 2.60 Å and 2 Ca at 3.22 and 3.23 Å [distorted icosahedron]", "Zn4": "12 Zn at 2.59 to 3.24 Å, 1 Pd at 2.68 Å and 1 Ca at 3.14 Å"}, "lowest_mixture_of_other_formulas": [{"formula": "Ca4Zn51", "space_group": "R-3", "share_of_atoms": 0.648, "formation_energy_eV_per_atom": -0.196, "structure_is_from": "the Materials Project"}, {"formula": "Ca2Pd4Zn13", "space_group": "R3m", "share_of_atoms": 0.283, "formation_energy_eV_per_atom": -0.43, "structure_is_from": "our own calculations"}, {"formula": "PdZn3", "space_group": "I4/mmm", "share_of_atoms": 0.069, "formation_energy_eV_per_atom": -0.376, "structure_is_from": "the Materials Project"}], "energy_above_that_mixture_meV_per_atom": 38}, "notes_on_the_results": {"notes": ["The relaxed crystal is itself among the listed phases, one from Alexandria.", "No lower state came from starting with parallel spins."]}, "run_times": {"relaxation_and_ground_state": ["The learned potential PET-MAD, first guess at the structure, which DFT may not use (13 atoms): 12 s on 4 vCPUs (Intel Xeon).", "r²SCAN single point, 2 runs (13 atoms): 19 s (48 k-points, spin-polarised) and 20 s (192 k-points, light settings) on 4 vCPUs (AMD EPYC).", "r²SCAN single point, 3 runs (13 atoms): from 13 s (192 k-points, spin-polarised, light settings) to 15 s (450 k-points) on 16 vCPUs (AMD EPYC), summing to 41 s.", "r²SCAN relaxation, 2 runs (13 atoms): 17 s (240 k-points, 5 steps) and 29 s (450 k-points, 4 steps) on 16 vCPUs (AMD EPYC).", "r²SCAN single point with band energies (13 atoms, 240 k-points, bands at 338 k-points): 20 s on 16 vCPUs (AMD EPYC).", "Together these used 32 vCPU-minutes."]}}